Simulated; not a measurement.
{"formula": "Y2SiBr2", "space_group": "R-3m", "property": "relaxed structure and formation energy", "method": {"name": "r²SCAN+rVV10", "program": "dft", "known_error": "On layered crystals in our tests, it missed measured formation enthalpies by 0.08 eV per atom and volumes by 1.9% on average. Its competing phases and elements may have used any of our builds. Put on one zero, their energies agreed within 0.13 meV per atom in nine of ten, but about one magnetic run in fifty ended in another state."}, "notes": ["The hull is built from a list of measured and predicted phases of these elements, in the same method. Most of those were relaxed by a learned potential and then loosely by DFT, which in a few left the potential's cell as it was.", "In our tests the cohesive energies of 22 transition metals missed by 0.4 eV per atom on average, and a compound carries its elements' errors in proportion."], "caution": "Some of these results are doubtful; see the notes after them.", "structure": {"cell": {"a": 4.1, "c": 29.383}, "sites": [["Y", "6c", 0, 0, 0.3875], ["Si", "3a", 0, 0, 0], ["Br", "6c", 0, 0, 0.2194]], "relaxed_in": "r²SCAN+rVV10", "before_relaxation": {"source": "a calculated one, made by putting other elements into a structure from the Materials Project or the Crystallography Open Database and relaxing it with the learned potential PET-OMat", "space_group": "R-3m", "cell": {"a": 4.108, "c": 32.428}, "sites": [["Y", "6c", 0, 0, 0.3826], ["Si", "3a", 0, 0, 0], ["Br", "6c", 0, 0, 0.2294]]}}, "values": {"formation_energy_eV_per_atom": -1.603, "energy_above_hull_meV_per_atom": 0, "cohesive_energy_eV_per_atom": 4.9, "band_gap_eV": 0.21, "gap_is_direct": false, "least_direct_gap_eV": 0.62, "density_g_per_cm3": 4.26, "volume_Å3_per_atom": 28.51, "magnetic_order": "none", "dimensions_of_bonding": 2, "is_polar": false, "nearest_neighbours_Å": {"Y–Si": 2.85, "Y–Br": 2.95}, "neighbours": {"Y": "3 Si at 2.85 Å and 3 Br at 2.95 Å", "Si": "6 Y at 2.85 Å [octahedron]", "Br": "3 Y at 2.95 Å"}, "shortest_distances_of_other_pairs_Å": {"Y–Y": 3.97}, "lowest_mixture_of_other_formulas": [{"formula": "Y4SiBr6", "space_group": "Pbam", "share_of_atoms": 0.733, "formation_energy_eV_per_atom": -1.812, "structure_is_by_analogy": true}, {"formula": "YSi", "space_group": "Cmcm", "share_of_atoms": 0.267, "formation_energy_eV_per_atom": -0.925, "structure_is_from": "the Materials Project"}], "energy_above_that_mixture_meV_per_atom": -28}, "notes_on_the_results": {"notes": ["DFT reaches this structure both by itself and after a learned potential has taken the relaxation's first steps. No distortion of lower symmetry was looked for, except any that an order of spins or orbitals brings, so the crystal may be unstable against one.", "With a gap as narrow as this crystal's, r²SCAN+rVV10 can put the wrong valley lowest, as it does in Ge.", "Through its 3 Br, Y shares corners with 6 Y (Y–Br–Y 88°). That count leaves out Si.", "The strongest bonds, judged by their lengths, form layers, and the shortest contact between those is Br–Br at 3.90 Å.", "The formation energy is relative to hcp Y (ferromagnetic in r²SCAN+rVV10, unlike the real metal; the moments lower that metal by about 40 meV per Y atom), diamond Si and solid Br₂.", "Another structure of this formula, one from Alexandria in space group P-3m1, lies 1 meV per atom above the crystal, which counts as a tie, and has nearly the same volume.", "No moments survive from a start with parallel spins.", "The band gap is indirect, from Γ to the zone-boundary point k = (0.5, 0, 0.5). The least direct gap lies at the zone-boundary point k = (0.5, 0, 0.5). Here k is in the reciprocal axes of the conventional cell.", "In r²SCAN+rVV10, a gap as narrow as this crystal's is often half the real one, or less."]}, "run_times": {"relaxation_and_ground_state": ["r²SCAN+rVV10 single point, 6 runs (5 atoms): from 6 s (100 k-points, light settings) to 8 s (392 k-points) on 4 vCPUs (Intel Xeon), summing to 43 s.", "r²SCAN+rVV10 relaxation, 3 runs (5 atoms): from 9 s (100 k-points, 5 steps) to 12 s (144 k-points, 7 steps) on 4 vCPUs (Intel Xeon), summing to 30 s.", "r²SCAN+rVV10 relaxation (5 atoms, 338 k-points, 3 steps): 8 s on 16 vCPUs (Intel Xeon).", "r²SCAN+rVV10 single point with band energies, 2 runs (5 atoms, 200 k-points): 9 s (bands at 20 k-points) and 11 s (bands at 105 k-points) on 4 vCPUs (Intel Xeon).", "Together these used 8.3 vCPU-minutes."]}}